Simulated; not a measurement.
{"formula": "Ti3As", "space_group": "P4_2/n", "property": "surface energy and work function", "of": {"face": "(0 0 1)", "termination": "Ti (out of TiAs), with As (out of TiAs) at 0.38 Å and Ti at 1.27 Å beneath it as cut"}, "method": {"name": "r²SCAN on a slab", "program": "dft", "known_error": "In our r²SCAN tests on four faces of Fe and Ni, work functions were 0.25 to 1.0 eV too low, and Fe's mean surface energy matched measurement; other magnets' are untested."}, "notes": ["The slab was started in the crystal's magnetic order, and no other was tried at the face.", "The surface stress is rough: in our test on one face of a metal, it went from 0.8 to 1.9 N/m with the mesh and the thickness.", "The moments are sizes, for each element's outermost atoms, however deep those lie. Each is within a sphere whose radius is about 0.4 of its atom's shortest bond, so a change in that bond at the face changes the value by that alone.", "The cut isn't flat, but goes round some atoms.", "The cut breaks 35.0 Ti–Ti (2.83 to 3.19 Å) and 15.6 Ti–As (2.55 to 2.64 Å) bonds per nm², for the two new faces together.", "The slab is bare and stoichiometric. A learned potential (PET-OMat) chose its cut and starting positions, from which r²SCAN relaxed it. A reconstruction may have been missed, and no other thickness was tried."], "caution": "Some of these results are doubtful; see the notes after them.", "structure": {"origin_choice": 2, "cell": {"a": 10.135, "c": 5.109}, "sites": [["Ti", "8g", 0.0345, 0.5681, 0.2438], ["Ti", "8g", 0.1066, 0.2219, 0.0367], ["Ti", "8g", 0.145, 0.6675, 0.7123], ["As", "8g", 0.0449, 0.2087, 0.5383]], "relaxed_in": "r²SCAN", "starting_structure": "a calculated one from the Materials Project", "slab": {"atoms": 64, "thickness_A": 10.2, "surface_cell": {"a": 10.13, "b": 10.13, "gamma": 90.0}}}, "values": {"surface_energy_J_per_m2": 1.93, "work_function_eV": 3.86, "tensile_surface_stress_averaged_over_directions_N_per_m": 0.6, "outer_atoms_move_out_from_slab_middle_A": {"Ti": -0.31}, "moment_within_spheres_of_topmost_atoms_μB": {"Ti": 0.6}, "their_moment_within_spheres_in_the_crystal_μB": {"Ti": 0.09}}, "ground_state": {"method": "r²SCAN", "program": "dft", "energy_above_hull_meV_per_atom": 0, "magnetic_order": "antiferromagnetic"}, "notes_on_the_results": {"notes": ["Those differ slightly, which adds to the error of any difference between the runs, and can by itself fail a check.", "Another cut of this face gives 1.86 J/m².", "The remaining notes are on the crystal's structure and ground state.", "Only some starts reach its moments, and DFT often gives such a metal moments that the real one lacks, so this one's may not be real."]}, "run_times": {"this_property": ["The learned potential PET-OMat, first guess at the structure, which DFT may not use (32 atoms): 8 s on 4 vCPUs (Intel Xeon).", "The learned potential PET-OMat, screening and relaxations of candidate slabs, 3 runs (at most 96 atoms): from 37 s (1 face) to 2.2 min (8 faces) on 16 vCPUs, summing to 3.6 min.", "r²SCAN relaxation in a fixed cell, 4 runs (64 atoms, spin-polarised, cell with vacuum): from 4.9 min (24 k-points, 5 steps) to 11 min (32 k-points, 6 steps) on 16 vCPUs (Intel Xeon), summing to 34 min.", "r²SCAN single point, 8 runs (spin-polarised): from 4.0 min (32 atoms, 462 k-points) to 16 min (64 atoms, 66 k-points, cell with vacuum) on 16 vCPUs (Intel Xeon), summing to 61 min.", "r²SCAN relaxation in a fixed cell (64 atoms, 32 k-points, spin-polarised, cell with vacuum, 4 steps): 3.2 h on 16 vCPUs (Intel Xeon).", "Together these used 77 vCPU-hours.", "These runs were for 5 cuts of its faces together."]}}